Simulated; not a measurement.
{"formula": "Bi2GeO5", "space_group": "Pnma", "property": "elastic stiffness", "method": {"name": "r²SCAN, from the stresses under small strains with the atoms relaxed, at 0 K", "program": "dft", "known_error": "In our tests of r²SCAN on semiconductors and insulators without moments, the bulk modulus was typically 6% from the measured one (167 crystals), and the shear modulus 4%, mostly too high (57)."}, "notes": ["The values leave out spin–orbit coupling.", "The remaining notes are on the crystal's structure and ground state.", "A real form can lie above another if it is made at high pressure or temperature. DFT can also misrank two forms, as r²SCAN puts rutile above anatase, and hcp Co above bcc.", "With spin–orbit coupling a gap in r²SCAN is usually too narrow, so it needn't be nearer the real one than the gap without."], "caution": "Some of these results are doubtful; see the notes after them.", "values": {"bulk_modulus_GPa": null, "shear_modulus_GPa": null, "young_modulus_GPa": null, "poisson_ratio": null, "elastically_stable": null, "elastic_constants_GPa": null, "density_g_per_cm3": 7.89}, "structure": {"cell": {"a": 11.172, "b": 3.924, "c": 10.954}, "sites": [["Bi", "4c", 0.0678, 0.25, 0.2123], ["Bi", "4c", 0.1425, 0.25, 0.5448], ["Ge", "4c", 0.2124, 0.25, 0.8569], ["O", "4c", 0.0091, 0.25, 0.3963], ["O", "4c", 0.0636, 0.25, 0.8098], ["O", "4c", 0.2549, 0.25, 0.0148], ["O", "4c", 0.2611, 0.25, 0.369], ["O", "4c", 0.3199, 0.25, 0.7363]], "relaxed_in": "r²SCAN", "starting_structure": "a calculated one from the Materials Project"}, "ground_state": {"method": "r²SCAN", "program": "dft", "energy_above_hull_meV_per_atom": 52, "magnetic_order": "none"}, "notes_on_the_results": {"notes": ["Two cells with opposite strains lie on average 0.05 meV per atom lower than they would if their stress were linear in the strain, so the stresses give no reliable elastic constants. That happens where the structure is a shallow saddle at 0 K, so that a small strain of either sign tips its atoms off their places.", "A linear fit to the stresses all the same gives, in GPa, C₁₁ = 124, C₁₂ = 54.1, C₁₃ = 21.9, C₂₂ = 150, C₂₃ = 14.9, C₃₃ = 53.7, C₄₄ = 32.7, C₅₅ = 36.8, C₆₆ = 34.6 (atoms relaxed under strains of about 1%, x along a and y in the plane of a and b). Hill's mean of those gives a bulk modulus of 49.6 GPa and a shear modulus of 35.3 GPa. These numbers may be far off, and don't count as results.", "The remaining notes are on the crystal's structure and ground state.", "Another structure of this formula, one from the Materials Project in space group Cmc2_1, lies 44 meV per atom below the crystal.", "The ground state's band edges weren't searched for again with spin–orbit coupling, so its gap with that may be too wide.", "Without spin–orbit coupling, a wide gap in r²SCAN of an oxide of Bi is typically within about 10% of the measured edge of absorption."]}, "run_times": {"this_property": ["r²SCAN relaxation in a fixed cell for the elastic constants, 7 runs (32 atoms, 40 k-points): from 25 s to 53 s (both of those: 6 steps) on 16 vCPUs, summing to 4.3 min."]}}